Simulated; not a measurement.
{"formula": "TlCrO4Br", "space_group": "C2/m", "property": "electric field gradients and quadrupole couplings", "method": {"name": "r²SCAN", "program": "dft", "known_error": "In our tests on 74 crystals, 83 quadrupole couplings of various elements lay typically 10% from the measured ones, and within 25% four times in five, though small ones can be far off."}, "notes": ["The gradients are for atoms at rest. Vzz is the tensor's principal value of largest size. A coupling is the size of eQVzz/h, for the isotope's tabulated quadrupole moment Q (Stone, IAEA, INDC(NDS)-0833, 2021). A site's number counts its element's sites in the structure's order.", "Spin–orbit coupling is left out, which can move the gradients at and beside Tl. In our tests it moved some heavy elements' by next to nothing, and Bi's in Bi₂Se₃ by over half.", "We haven't compared a gradient at Tl with measurement, so the known error doesn't cover it.", "The remaining notes are on the crystal's structure and ground state.", "The gap in r²SCAN is typically 20 to 30% too narrow, by our tests."], "values": {"sites": {"Tl": {"Vzz_1e21_V_per_m2": -6.36, "asymmetry": 0.32}, "Cr": {"Vzz_1e21_V_per_m2": 0.53, "asymmetry": 0.24, "isotope": "53Cr", "quadrupole_coupling_size_MHz": 1.92, "highest_NQR_line_MHz": 0.97}, "Br": {"Vzz_1e21_V_per_m2": -37.2, "asymmetry": 0.45, "Vzz_axis": "along b", "isotope": "79Br", "quadrupole_coupling_size_MHz": 277, "highest_NQR_line_MHz": 143}, "O1": {"Vzz_1e21_V_per_m2": 5.88, "asymmetry": 0.3, "isotope": "17O", "quadrupole_coupling_size_MHz": 3.64, "highest_NQR_line_MHz": 1.07}, "O2": {"Vzz_1e21_V_per_m2": 6.31, "asymmetry": 0.19, "isotope": "17O", "quadrupole_coupling_size_MHz": 3.91, "highest_NQR_line_MHz": 1.16}, "O3": {"Vzz_1e21_V_per_m2": 6.71, "asymmetry": 0.11, "isotope": "17O", "quadrupole_coupling_size_MHz": 4.16, "highest_NQR_line_MHz": 1.24}}}, "structure": {"cell": {"a": 8.897, "b": 7.104, "c": 9.261, "beta": 115.2}, "sites": [["Tl", "4i", 0.0542, 0, 0.2296], ["Cr", "4i", 0.3093, 0, 0.6521], ["Br", "4i", 0.2256, 0, 0.0462], ["O", "4i", 0.1306, 0, 0.6619], ["O", "4i", 0.2755, 0, 0.4625], ["O", "8j", 0.0807, 0.315, 0.2575]], "relaxed_in": "r²SCAN", "starting_structure": "a calculated one from the Alexandria database"}, "ground_state": {"method": "r²SCAN", "program": "dft", "energy_above_hull_meV_per_atom": 23, "magnetic_order": "none"}, "notes_on_the_results": {"notes": ["By Löwdin's projections, Br's p orbital along the axis of Vzz holds 1.93 electrons, and the two across it 1.62 each on average. These counts move charge from anions to cations, so they compare only between sites with like neighbours, and to about 0.03 electron. In our tests such counts followed large changes of a gradient, but not always those of about 10%."]}, "run_times": {"this_property": ["r²SCAN single point with electric field gradients (14 atoms, 144 k-points): 44 s on 4 vCPUs (Intel Xeon).", "r²SCAN single point (14 atoms, 144 k-points): 44 s on 4 vCPUs (Intel Xeon).", "Together these used 5.9 vCPU-minutes."]}}